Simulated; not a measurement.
{"what": "The passage of one Ru atom through monolayer 1H-MoSe₂ with no defect.", "series": ["Metals through monolayer 1H-MoSe₂ with no defect (the metal changes)", "Ru through openings in monolayer 1H-MoSe₂ (the opening changes)", "Ru through sheets with no defect (the sheet changes)"], "method": "Plane-wave PAW DFT in our DFT code, with a smooth cutoff about 450 eV, Gaussian smearing of 0.01 eV, a dipole correction and a search for lower electronic states at each minimum and top. Structures, and every value that names no other method, are from r²SCAN+rVV10 on Γ alone, at its own lattice constant. The values of HSE06+rVV10, rev-vdW-DF2, RPBE are single points at those structures, and not their own minima or saddles. HSE06's rVV10 has our DFT code's own fitted damping. RPBE has no dispersion. Each value under energies includes the change that r²SCAN+rVV10 gave on a Γ-centred 3×3 k-mesh. The periodic cell is neutral, with one guest, and the sheet free-standing, with no substrate, metal film or field. Energies are static, with no zero-point or thermal terms, and with collinear spin and no spin–orbit coupling.", "search": "The learned potential PET-MAD-S 1.6 proposed the structures: it dropped the atom on up to ten spots of each face (or of one, where they're alike) and put it at 16 random places in the sheet, all within 2.5 Å of the cell's middle, and relaxed 14 ways through, of which 3 had their minima relaxed in DFT. The minima and tops given here were then relaxed in r²SCAN+rVV10, with every atom free and the cell fixed, the tops by a climbing elastic band. The atom was also dropped on any of the usual sites that those lacked in r²SCAN+rVV10 itself. The path is the lowest over all those hops, which may be joined through copies by symmetry. Hops that looked far lower than the highest weren't climbed. No path was tried on which the atom stays behind in place of one of the sheet's, so a lower route may exist.", "lab_check": "The barriers are unchecked, as we found no measured one for a metal's passage through a known opening. Against related measurements, mostly on supported sheets or bulk crystals, r²SCAN+rVV10 missed two of our marks. Taking a top under the free atom's energy plus 0.3 eV as passable, it gave 4 of 5 reported outcomes (3 of them inferred with DFT's help), but not the only one that was blocked, Au at bilayer silica. For K on graphene it gave a binding 46% (0.46 eV) stronger, and a height just over 7% lower, than those on graphite, against marks of 25% and 7%. It met our marks on 6 bond lengths in graphene's holes (1.2% off on average; 4 are EXAFS fits of N-doped carbon powders) and on adatoms' sites and magnetism (5 of 6 right, but not Co's site).", "known_errors": "The search can miss a lower path or minimum. A second one, with other random starts and twice the effort, moved 5 of 58 random cases' barriers by over 0.1 eV: one down by 0.4 eV (53%), and four up by 8 to 14%. Another learned potential led DFT to a barrier over 0.1 eV lower in 2 of 27 (by 4 to 5%), and to such a deeper minimum in 1 of 28 (by 7% of its binding). Cells about twice as large moved 10 barriers by 0.05 eV on average (1.5% of their mean, but 45% of the smallest), and their binding energies by up to 7%, though the cases that depend most on the k-mesh weren't among them. In 4 cases VASP, on the same structures, differed by up to 0.02 eV in the barrier (at most 8%) and up to 0.13 eV in the binding energy (29% of that one).", "definitions": "A minimum counts if the guest has pulled none of the sheet's atoms from its place, or else only where no other was found. A landing is the lowest such one that an atom dropped from that side relaxed into, which can lie within the sheet, or at which the proposed paths stopped at over 2.2 Å from the middle on that side, if the way from there has the same top. A barrier is the path's top over that landing, so it leaves out the energy to get away again afterwards. The binding energy is the free atom's and the empty sheet's, less that of the deepest minimum that counts, which needn't lie on the path. A height is over the sheet's middle plane, as that lies about the atom. The solid metal is hcp Ru.", "empty_sheet": {"cell": "Mo27Se54", "unstrained_lattice_constant_A": 3.304, "faces_are_alike": true, "widest_straight_channel_radius_to_the_nuclei_A": 1.91, "cell_moment_muB": {"r²SCAN+rVV10": 0.0, "HSE06+rVV10": 0.0, "rev-vdW-DF2": 0.0, "RPBE": 0.0}, "highest_filled_and_lowest_empty_level_from_the_upper_vacuum_eV": {"r²SCAN+rVV10": [-5.58, -4.01], "HSE06+rVV10": [-5.81, -3.87]}}, "free_atom_moment_muB": {"r²SCAN+rVV10": 4.0, "HSE06+rVV10": 4.0, "rev-vdW-DF2": 4.0, "RPBE": 4.0}, "energies": {"barrier_from_above_eV": {"r²SCAN+rVV10": 1.24, "HSE06+rVV10": 1.09, "rev-vdW-DF2": 1.0, "RPBE": 1.45}, "binding_energy_eV": {"r²SCAN+rVV10": 2.47, "HSE06+rVV10": 2.18, "rev-vdW-DF2": 2.8, "RPBE": 1.91}, "top_over_the_free_atom_eV": {"r²SCAN+rVV10": -1.23, "HSE06+rVV10": -1.09, "rev-vdW-DF2": -1.8, "RPBE": -0.46}, "deepest_minimum_over_the_solid_metal_eV": {"r²SCAN+rVV10": 4.2}, "top_over_the_solid_metal_eV": {"r²SCAN+rVV10": 5.44}}, "agreement": {"barrier_from_above": "The 4 functionals span 0.45 eV (36% of r²SCAN+rVV10's value), and agree on the sign.", "binding_energy": "The 4 functionals span 0.89 eV (36% of r²SCAN+rVV10's value), and agree on the sign.", "top_over_the_free_atom": "The 4 functionals span 1.34 eV (109% of r²SCAN+rVV10's value), and agree on the sign."}, "rates": {"about": "log₁₀ of the passages a second of an atom at the upper landing, by Arrhenius's law with an assumed, and not calculated, attempt frequency of 10¹³ per second. It leaves out getting away on the far side, and the atom's leaving by easier ways.", "at_100_C": {"r²SCAN+rVV10": -3.7, "HSE06+rVV10": -1.7, "rev-vdW-DF2": -0.5, "RPBE": -6.6, "spread_in_decades": 6.1}, "at_400_C": {"r²SCAN+rVV10": 3.7, "HSE06+rVV10": 4.8, "rev-vdW-DF2": 5.5, "RPBE": 2.1, "spread_in_decades": 3.4}}, "landing_from_above": {"height_A": 2.77, "nearest_neighbours_A": {"Se": [2.35, 2.35, 2.35], "Mo": [2.75]}, "guest_hirshfeld_moment_muB": 1.35, "guest_bader_charge_e": 0.23, "largest_move_of_a_sheet_atom_A": 0.23, "cell_moment_muB": {"r²SCAN+rVV10": 2.0, "HSE06+rVV10": 2.0, "rev-vdW-DF2": 2.0, "RPBE": 2.0}, "highest_filled_and_lowest_empty_level_from_the_upper_vacuum_eV": {"r²SCAN+rVV10": [-4.99, -4.18], "HSE06+rVV10": [-5.24, -3.85]}}, "top_of_the_path": {"height_A": 0.0, "nearest_neighbours_A": {"Mo": [2.38, 2.38, 2.43], "Se": [2.5, 2.5, 2.51, 2.51, 2.57, 2.57]}, "guest_hirshfeld_moment_muB": 0.41, "guest_bader_charge_e": 0.1, "largest_move_of_a_sheet_atom_A": 0.52, "cell_moment_muB": {"r²SCAN+rVV10": 2.0, "HSE06+rVV10": 2.0, "rev-vdW-DF2": 0.0, "RPBE": 0.0}, "highest_filled_and_lowest_empty_level_from_the_upper_vacuum_eV": {"r²SCAN+rVV10": [-4.65, -4.35], "HSE06+rVV10": [-4.87, -4.04]}, "energy_of_bending_the_sheet_alone_eV": 4.32}, "lower_minimum_with_an_atom_of_the_sheet_out_of_its_place": {"under_the_deepest_that_counts_eV": 0.08, "height_A": -1.14, "from_the_axis_A": 0.96, "nearest_neighbours_A": {"Se": [2.25, 2.57, 2.59], "Mo": [2.37, 2.38, 3.0, 3.17]}, "sheet_bonds_opened": ["Mo–Se from 2.53 to 3.94 Å", "Mo–Se from 2.53 to 3.94 Å", "Mo–Se from 2.53 to 3.13 Å"]}, "path": {"about": "From above to below, in r²SCAN+rVV10, without the finer mesh. Energies count from the landing from above, and the images' include the smearing's entropy.", "steps": [{"minimum_eV": 0.0, "height_A": 2.77, "nearest_neighbours_A": {"Se": [2.35, 2.35, 2.35], "Mo": [2.75]}}, {"hop": "climbed", "top_eV": 0.87, "images_height_A": [2.77, 2.21, 1.87, 1.92, 1.3], "images_eV": [0.0, 0.85, 0.69, 0.87, 0.21], "images_cell_moment_muB": [2.0, 2.0, 2.0, 0.0, 0.0], "its_dips_relaxed": [{"minimum_eV": 0.64, "height_A": 1.77, "nearest_neighbours_A": {"Mo": [2.22], "Se": [2.32, 2.33, 2.33]}}]}, {"minimum_eV": 0.21, "height_A": 1.3, "nearest_neighbours_A": {"Mo": [2.15, 2.85, 2.85], "Se": [2.34, 2.34, 2.78]}}, {"hop": "climbed", "top_eV": 1.24, "images_height_A": [1.3, 1.01, 0.55, 0.34, -0.0, -0.4], "images_eV": [0.21, 0.65, 1.04, 0.93, 1.28, 0.89], "images_cell_moment_muB": [0, 0, 0, 0, 0, 0], "its_dips_relaxed": [{"minimum_eV": 0.21, "height_A": 1.3, "nearest_neighbours_A": {"Mo": [2.15, 2.85, 2.85], "Se": [2.34, 2.34, 2.77]}}]}, {"minimum_eV": 0.89, "height_A": -0.4, "nearest_neighbours_A": {"Mo": [2.19, 2.46, 2.46], "Se": [2.45, 2.45, 2.6, 2.69, 2.84, 2.84]}}, {"hop": "climbed", "top_eV": 1.24, "images_height_A": [-0.4, -0.04, 0.0, -0.37, -0.81, -1.3], "images_eV": [0.89, 1.28, 1.28, 0.9, 1.13, 0.21], "images_cell_moment_muB": [0, 0, 0, 0, 0, 0], "its_dips_relaxed": [{"minimum_eV": 0.21, "height_A": -1.3, "nearest_neighbours_A": {"Mo": [2.15, 2.85, 2.85], "Se": [2.34, 2.34, 2.78]}}]}, {"minimum_eV": 0.21, "height_A": -1.3, "nearest_neighbours_A": {"Mo": [2.15, 2.85, 2.85], "Se": [2.34, 2.34, 2.78]}}, {"hop": "climbed", "top_eV": 0.87, "images_height_A": [-1.3, -1.92, -1.86, -2.08, -2.77], "images_eV": [0.21, 0.87, 0.67, 0.85, 0.0], "images_cell_moment_muB": [0.0, 0.0, 2.0, 2.0, 2.0], "its_dips_relaxed": [{"minimum_eV": 0.64, "height_A": -1.77, "nearest_neighbours_A": {"Mo": [2.22], "Se": [2.33, 2.33, 2.33]}}]}, {"minimum_eV": 0.0, "height_A": -2.77, "nearest_neighbours_A": {"Se": [2.35, 2.35, 2.35], "Mo": [2.75]}}], "higher_paths_tops_eV": [1.39, 1.48]}, "structures": {"about": "Cartesian positions in Å, from r²SCAN+rVV10, of the guest and of 24 of the sheet's atoms about its way.", "cell": [[14.866, 8.583, 0.0], [-14.866, 8.583, 0.0], [0.0, 0.0, 17.0]], "empty": ["Mo 3.30 1.91 0.00", "Mo 0.00 1.91 0.00", "Se 1.65 0.95 1.66", "Se 1.65 0.95 -1.66", "Se 0.00 3.81 1.66", "Se 0.00 3.81 -1.66", "Mo -3.30 -3.81 0.00", "Se -1.65 -4.77 1.66", "Se -1.65 -4.77 -1.66", "Mo 0.00 -3.81 0.00", "Se 1.65 -4.77 1.66", "Se 1.65 -4.77 -1.66", "Mo -1.65 -0.95 0.00", "Se 0.00 -1.91 1.66", "Se 0.00 -1.91 -1.66", "Mo 3.30 -3.81 0.00", "Mo 1.65 -0.95 0.00", "Se 3.30 -1.91 1.66", "Se 3.30 -1.91 -1.66", "Se -3.30 -1.91 1.66", "Se -3.30 -1.91 -1.66", "Mo -3.30 1.91 0.00", "Se -1.65 0.95 1.66", "Se -1.65 0.95 -1.66"], "landing_from_above": ["Ru -1.65 -0.96 2.88", "Mo 3.31 1.91 0.00", "Mo 0.03 1.91 0.03", "Se 1.68 0.97 1.69", "Se 1.65 0.95 -1.65", "Se 0.02 3.85 1.65", "Se 0.00 3.80 -1.66", "Mo -3.29 -3.85 0.02", "Se -1.65 -4.80 1.69", "Se -1.65 -4.76 -1.65", "Mo -0.01 -3.85 0.03", "Se 1.67 -4.80 1.65", "Se 1.64 -4.76 -1.66", "Mo -1.65 -0.95 0.14", "Se 0.15 -2.00 1.80", "Se -0.04 -1.88 -1.56", "Mo 3.30 -3.81 -0.01", "Mo 1.67 -0.93 0.03", "Se 3.34 -1.91 1.65", "Se 3.29 -1.90 -1.66", "Se -3.46 -2.00 1.79", "Se -3.26 -1.88 -1.57", "Mo -3.34 1.91 0.03", "Se -1.65 1.13 1.80", "Se -1.65 0.91 -1.56"], "top_of_the_path": ["Ru 0.00 -0.05 0.00", "Mo 3.35 1.93 -0.03", "Mo 0.00 2.38 0.00", "Se 1.60 1.03 1.59", "Se 1.69 0.98 -1.65", "Se -0.01 4.06 1.76", "Se 0.01 4.06 -1.76", "Mo -3.39 -3.86 0.07", "Se -1.67 -4.79 1.69", "Se -1.70 -4.77 -1.63", "Mo 0.00 -3.90 0.00", "Se 1.70 -4.77 1.63", "Se 1.67 -4.79 -1.69", "Mo -2.06 -1.22 0.15", "Se -0.04 -1.97 1.62", "Se 0.04 -1.97 -1.62", "Mo 3.39 -3.86 -0.07", "Mo 2.06 -1.22 -0.15", "Se 3.45 -2.00 1.67", "Se 3.55 -2.04 -1.86", "Se -3.55 -2.04 1.87", "Se -3.45 -2.00 -1.67", "Mo -3.36 1.93 0.03", "Se -1.69 0.98 1.65", "Se -1.60 1.03 -1.59"]}, "run_times": ["relaxation with r²SCAN+rVV10 in our DFT code (3 atoms): 7 s on 8 vCPUs (AMD EPYC).", "starting structures, relaxed by the learned potential PET-MAD-S 1.6 (81 atoms): 41 s on 4 vCPUs (AMD EPYC).", "r²SCAN+rVV10 relaxations in our DFT code, with searches for lower electronic states, 19 runs (81 to 82 atoms): 138 to 1,032 s each on 16 vCPUs (AMD EPYC).", "a search for resting places and paths, by the learned potential PET-MAD-S 1.6 (82 atoms): 884 s on 8 vCPUs (Intel Xeon).", "r²SCAN+rVV10 climbing elastic band in our DFT code, with a search for lower electronic states at its top, 9 runs (82 atoms): 578 to 2,380 s each on 16 vCPUs (AMD EPYC).", "single points in our DFT code, with searches for lower electronic states, by r²SCAN+rVV10, rev-vdW-DF2, RPBE, 4 runs (1 to 82 atoms): 30 to 927 s each on 16 vCPUs (AMD EPYC).", "HSE06+rVV10 single point in our DFT code, started from r²SCAN+rVV10's, with searches for lower electronic states, 3 runs (1 to 82 atoms): 26 to 81 s each on one H200.", "single points in our DFT code, with searches for lower electronic states, by r²SCAN+rVV10 (81 atoms): 251 s on 16 vCPUs (AMD EPYC).", "HSE06+rVV10 single point in our DFT code, started from r²SCAN+rVV10's, with searches for lower electronic states (81 atoms): 45 s on one H100.", "r²SCAN+rVV10 relaxation of the solid metal in our DFT code (2 atoms): 10 s on 8 vCPUs (AMD EPYC)."]}